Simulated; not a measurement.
{"material": "amorphous Si₅₄Zr₂₅Al₂₁ oxynitride with 51% N", "nominal_atomic_percent": {"Al": 8.37, "N": 30.68, "O": 29.48, "Si": 21.51, "Zr": 9.96}, "how_its_cells_were_made": "The learned potential PET-MAD-S 1.6 cooled 6 melts of about 98 atoms (starting temperature 3700 to 4200 K) at 81 to 93 K/ps, with its pressure corrected to DFT's, to 45% of their starting temperature, and then to 300 K in a few ps. VASP, in r²SCAN+rVV10 without spin, then relaxed each glass's atoms and volume at 0 K. Springs kept the hot anions from pairing. So fast a quench leaves more disorder than a real glass has, and the composition may really crystallise or unmix.", "cell": "Number 6 of 6. One cell's values scatter about the glass's.", "atoms_in_the_cell": {"Al": 8, "N": 30, "O": 29, "Si": 21, "Zr": 10}, "structure": {"method": "A learned potential's quench, last relaxed in r²SCAN+rVV10 by our DFT code.", "cubic_cell_side_angstrom": 10.786, "positions_angstrom": {"Al": [[4.07, 7.12, 8.65], [6.6, 5.58, 4.78], [1.76, 3.89, 9.69], [10.4, 8.83, 5.5], [5.51, 9.53, 3.82], [7.73, 5.14, 1.77], [0.04, 4.37, 1.59], [1.06, 4.34, 7.11]], "N": [[4.66, 5.07, 5.04], [1.51, 2.81, 8.2], [5.84, 7.42, 8.91], [6.75, 3.96, 8.81], [3.3, 0.8, 8.83], [10.5, 5.32, 6.31], [2.29, 6.47, 4.32], [3.39, 8.13, 7.22], [0.53, 4.72, 10.76], [10.43, 7.94, 3.73], [4.18, 2.76, 3.31], [10.59, 8.02, 7.26], [3.49, 5.66, 2.1], [3.93, 8.44, 3.4], [2.84, 1.07, 6.18], [8.14, 6.85, 7.13], [5.75, 10.41, 5.44], [6.16, 7.42, 5.37], [0.83, 3.97, 3.21], [7.14, 9.42, 7.57], [4.34, 2.99, 7.31], [6.38, 1.53, 7.11], [1.04, 9.98, 5.66], [5.59, 2.12, 9.87], [3.37, 6.7, 10.35], [6.6, 2.27, 4.41], [0.76, 7.58, 9.93], [1.73, 7.8, 1.79], [3.68, 0.81, 0.76], [0.65, 10.17, 1.78]], "O": [[6.6, 4.6, 3.11], [7.29, 6.8, 1.84], [9.51, 8.39, 1.33], [9.71, 9.47, 9.61], [2.23, 0.53, 3.57], [8.34, 6.14, 4.36], [7.02, 4.49, 6.17], [6.98, 9.39, 2.96], [8.44, 0.69, 6.01], [8.57, 8.81, 5.33], [9.46, 5.18, 2.23], [1.49, 5.36, 8.54], [9.38, 3.49, 4.51], [1.13, 9.95, 8.7], [9.73, 5.94, 8.88], [7.4, 9.02, 10.47], [2.45, 4.26, 6.01], [4.37, 5.67, 7.54], [2.69, 9.35, 0.02], [4.69, 0.17, 3.01], [7.71, 3.85, 0.58], [3.16, 3.92, 10.67], [8.99, 0.12, 0.88], [10.08, 1.76, 2.64], [0.52, 1.89, 5.04], [5.35, 10.13, 9.59], [5.96, 2.24, 1.73], [0.44, 1.55, 0.3], [5.43, 4.83, 0.29]], "Si": [[0.06, 8.68, 8.79], [9.76, 6.49, 7.32], [0.18, 8.57, 2.23], [3.87, 5.29, 0.46], [4.62, 0.73, 10.0], [5.92, 3.12, 3.16], [2.18, 7.78, 0.08], [7.03, 0.03, 6.58], [4.51, 1.53, 2.09], [6.44, 8.98, 9.12], [5.83, 2.64, 8.24], [7.44, 8.16, 6.34], [2.89, 2.02, 7.65], [0.36, 5.94, 9.65], [10.4, 0.71, 1.46], [2.9, 7.09, 2.87], [8.85, 9.44, 0.18], [1.59, 0.66, 5.04], [10.63, 2.71, 3.83], [4.03, 4.46, 6.48], [6.38, 3.62, 10.47]], "Zr": [[1.81, 0.37, 10.26], [8.17, 7.91, 3.16], [2.48, 9.89, 7.17], [10.28, 5.67, 4.27], [4.01, 7.19, 5.47], [4.92, 1.43, 5.36], [2.92, 4.51, 3.74], [7.95, 2.65, 5.76], [6.62, 5.78, 7.89], [2.87, 9.96, 2.25]]}}, "density": {"method": "The volume that VASP's r²SCAN+rVV10 gave after the learned potential's quench.", "known_error": "It was 4% from the measured density (root mean square) in 45 oxide glasses and dense films.", "g_per_cm3": 3.44}, "thermal_conductivity": {"method": "Calculated by the harmonic theory of Allen and Feldman, in r²SCAN+rVV10 without spin, by our plane-wave PAW DFT code. That relaxed the cell's atoms again at its volume, to 0.003 eV/Å, and found its force constants by perturbation theory, at 500 eV and Γ. They were interpolated to 4×4×4 wavevectors, with the long-ranged forces of the Born charges. A mode's diffusivity sums its couplings to the others by the heat flux, and we gave that sum's delta function a Gaussian's standard deviation of 1.5 meV, which is four spacings of the lower half of the modes. The modes have Bose–Einstein statistics, and the structure is frozen at every temperature. Anharmonicity, the long free paths of sound waves, any electrons' heat and a film's interfaces are left out.", "known_error": "It usually reads low, and it failed its check on films. For about 55 bulk oxide glasses at room temperature, it gave a median 0.8 of the measured value, and 0.65 to 1.1 for eight in ten. About a quarter of those were measured as diffusivities, which we multiplied by our own heat capacities. For 19 oxide and nitride films the median was 0.8 too, but that range was 0.5 to 1.6, and it predicted the changes between one laboratory's films no better than assuming none. In–Zn and In–Ga–Zn oxides read 0.45 to 0.75, and no oxide of Hf or Zr could be checked. Other temperatures are nearly unchecked, and the cold values can be much lower still, as Si₃N₄'s was at 100 K.", "at_300_k_w_per_m_k": 0.882, "along_x_y_and_z_at_300_k_w_per_m_k": [0.75, 0.967, 0.928], "by_temperature_w_per_m_k": {"100 K": 0.379, "150 K": 0.562, "200 K": 0.7, "250 K": 0.804, "300 K": 0.882, "400 K": 0.986, "500 K": 1.05, "600 K": 1.09}}, "dielectric_response": {"method": "Perturbation theory in r²SCAN+rVV10 by our DFT code, on a shifted 2×2×2 mesh, with the ions' part from the harmonic modes at Γ. One soft mode can dominate that part in a cell.", "known_error": "These weren't themselves checked against measurements. In 356 oxide cells both constants were a median 2% above those of a method in VASP, whose static constant erred by about 25% against measured oxides. That one was 1.6 to 1.8 times too high for five of nine films with much La or Zr, and only 0.4 to 0.6 of the four highest measured constants, those of Nb₂O₅, SrTa₂O₆, LaLuO₃ and a bismuth borate.", "electronic_dielectric_constant": 3.84, "static_dielectric_constant": 10.8, "mean_born_charges_e": {"Al": 2.8, "N": -2.46, "O": -2.06, "Si": 3.24, "Zr": 4.29}}, "run_times": ["r²SCAN+rVV10 relaxation, perturbation theory with a field and Allen–Feldman sums in our DFT code (98 atoms): 557 s on 16 vCPUs (AMD EPYC)."]}